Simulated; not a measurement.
{"formula": "HfPt6Sn", "space_group": "P4/mmm", "property": "electric field gradients and quadrupole couplings", "method": {"name": "r²SCAN", "program": "dft", "known_error": "These runs use's own PAW data, which differ from the ground state's."}, "notes": ["The gradients are for atoms at rest. Vzz is the tensor's principal value of largest size. A coupling is the size of eQVzz/h, for the isotope's tabulated quadrupole moment Q (Stone, IAEA, INDC(NDS)-0833, 2021). A site's number counts its element's sites in the structure's order.", "Spin–orbit coupling is left out, which can move the gradients at and beside Hf, Pt and Sn. In our tests it moved some heavy elements' by next to nothing, and Bi's in Bi₂Se₃ by over half."], "caution": "Some of these results are doubtful; see the notes after them.", "values": {"sites": {"Hf": {"Vzz_1e21_V_per_m2": -0.5, "asymmetry": 0.0, "isotope": "177Hf", "quadrupole_coupling_size_MHz": 40.9, "highest_NQR_line_MHz": 8.76}, "Pt1": {"Vzz_1e21_V_per_m2": -9.96, "asymmetry": 0.0, "Vzz_axis": "along c"}, "Pt2": {"Vzz_1e21_V_per_m2": -18.2, "asymmetry": 0.0, "Vzz_axis": "along c"}, "Pt3": {"Vzz_1e21_V_per_m2": -14.5, "asymmetry": 0.05, "Vzz_axis": "at right angles to c"}, "Sn": {"Vzz_1e21_V_per_m2": 2.32, "asymmetry": 0.0}}}, "structure": {"cell": {"a": 4.011, "c": 8.061}, "sites": [["Hf", "1a", 0, 0, 0], ["Pt", "1c", 0.5, 0.5, 0], ["Pt", "1d", 0.5, 0.5, 0.5], ["Pt", "4i", 0, 0.5, 0.2445], ["Sn", "1b", 0, 0, 0.5]], "relaxed_in": "r²SCAN", "starting_structure": "a calculated one from the Alexandria database"}, "ground_state": {"method": "r²SCAN", "program": "dft", "energy_above_hull_meV_per_atom": 0, "magnetic_order": "none"}, "notes_on_the_results": {"notes": ["By Löwdin's projections in the DFT code, Pt1's d orbitals hold 8.97 electrons, and dxy + dx²−y² − (dxz + dyz)/2 − dz² is −0.03, with z along the axis of Vzz; Pt2's d orbitals hold 9.08 electrons, and dxy + dx²−y² − (dxz + dyz)/2 − dz² is 0.00, with z along the axis of Vzz; Pt3's d orbitals hold 9.03 electrons, and dxy + dx²−y² − (dxz + dyz)/2 − dz² is −0.01, with z along the axis of Vzz. These counts move charge from anions to cations, so they compare only between sites with like neighbours, and to about 0.03 electron. A positive imbalance makes Vzz more positive, but uneven p orbitals, which aren't counted, often outweigh it.", "The gradient at Pt1, Pt2 and Pt3 is what is left of large parts that cancel.", "At Hf and Sn, a coarser mesh of k-points may change the gradient by up to a quarter, or by 0.04 × 10²¹ V/m² where it is small.", "We haven't compared a gradient at Pt1, Pt2 and Pt3 with measurement, so the known error doesn't cover it."]}, "run_times": {"this_property": ["r²SCAN single point with electric field gradients (8 atoms, 2,800 k-points): 67 s on 4 vCPUs (Intel Xeon).", "r²SCAN single point with electric field gradients on a coarser k-mesh as a check (8 atoms, 1,440 k-points): 79 s on 4 vCPUs (Intel Xeon).", "r²SCAN single point (8 atoms, 648 k-points): 27 s on 4 vCPUs (AMD EPYC).", "Together these used 12 vCPU-minutes."]}}